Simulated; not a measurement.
{"material": "amorphous SiO₂/largely crystalline HfO₂ with an oxide layer of 50% Tb and 50% W", "family": "dipole layers between amorphous silica and largely crystalline hafnia", "design": {"dopant": "W", "codopant": "Tb", "share": 50}, "added_cations_1e14_per_cm2": {"Tb": 3.63, "W": 3.63}, "method": "Learned potentials made this structure. NEP89 quenched the two films, and PET-MAD relaxed them, and then, with every mass set to 25 u, melted the middle of the stack at 5000 K, held it at 3200 K for 4.5 ps, cooled it to 1400 K in 9 ps and then to 100 K, and relaxed it. r²SCAN in our DFT code at 500 eV (PAW, Γ point, dipole correction) then relaxed it for up to 12 steps, towards 0.12 eV/Å. Atoms tagged 0 stayed where the potentials put them, and those tagged 2 moved as one body. The undoped stacks' and crystalline oxides' values were calculated beforehand in our DFT code, with the same PAW files. A threshold shift is the vacuum step of a blank, which is the same stack with a layer of HfO₂, less this stack's. The learned potential is poor for open 4f shells, so it melted Y in place of Tb, and only the DFT relaxation tells the two apart. There Tb is trivalent, with its 4f electrons held in the core, so their levels are left out of the gap.", "check_against_measurements": "This method missed its check: for six elements, differences between mean shifts were 0.32 V off, where 0.25 was allowed and predicting no change gives 0.44. That supports a large change's direction, and not its size. The other quantities are unchecked. No measured shift was compared for Tb. No measured shift was compared for W.", "limits": "There is no silicon channel, gate metal or fixed charge, and the layer was put at the interface by hand. The potentials have no explicit long-range electrostatics. PET-MAD's energies favour large dipoles more than r²SCAN's do, so it probably exaggerates differences between layers. The slab's free faces can set its gap. The melt's height is fixed by an assumed volume for each oxide, which the added thickness mostly repeats.", "note": "This is one small glass. Its step scatters from glass to glass by 0.6 to 1.2 V, depending on the layer, so only the mean of many is a prediction. A state's shares are as our DFT code divides it among the atoms, and another division would give other shares.", "caution": "Some of these results are doubtful; see the notes after them.", "zero_of_the_shifts": "The blank only adds HfO₂ to HfO₂, which should shift nothing, yet its vacuum step lies 0.26 ± 0.05 V from that of the stack with no layer, for an unknown cause. So the zero of these shifts is unsure by about that much, and those from the blank were mostly more negative than the measured ones. This layer's mean shift is negative from the blank and positive from the stack with no layer, so the calculation doesn't show which way it moves a threshold.", "threshold_shift_of_all_cells_V": {"mean": -0.208, "standard_error": 0.063, "cells": 125, "mean_from_the_stack_with_no_layer": 0.048}, "r2SCAN": {"vacuum_step_hafnia_less_silica_eV": -1.173, "slab_gap_eV": 3.479, "highest_filled_state_shares": {"O": 0.94, "Si": 0.01, "Hf": 0.05, "Tb": 0.01, "W": 0.0}, "lowest_empty_state_shares": {"O": 0.38, "Si": 0.0, "Hf": 0.08, "Tb": 0.01, "W": 0.53}, "threshold_shift_V": -0.411, "largest_force_left_eV_per_angstrom": 0.132, "dopants": {"Tb": {"effective_coordination_number": 4.88, "oxygen_bond_angstrom": 2.256, "share_of_its_oxygens_on_Si": 0.23, "share_of_its_oxygens_on_Hf": 0.59}, "W": {"effective_coordination_number": 4.23, "oxygen_bond_angstrom": 1.808, "share_of_its_oxygens_on_Si": 0.0, "share_of_its_oxygens_on_Hf": 0.67}}, "Si_O_Si_bridges": 46, "oxygens_on_one_Si": 4, "O_O_bonds": 0}, "structure_from_the_learned_potentials": {"cell_angstrom": [10.5, 10.5, 30.0], "elements": "O O Si O O O O Si O O O Si O O O Si O Si Si O O O O O O O Si O Si Si O O O Si O O Si O Si O Si O O O O Si O O Si O Si O O O O Si O O Si O O Si Si O O Si Si O Si Si O O O Hf O Hf O Hf Hf Hf Hf Hf O O O O O Hf O O O O O O O Hf O Hf O Hf O Hf O O Hf O Hf O Hf O O O Hf O O O O Hf O O O O O Hf O Hf Hf O O O Hf O Hf O O O O Hf O Hf O O O O Tb O W O O O O W Tb O O W O O W O O O Tb O O O O O Tb O", "tags": "01110110011110011111010011011001010100000110011000001100011110110000110111122212122222121112121122212221112212111122212212121121121111112222212111111111111111111111111111", "positions_angstrom": [[8.967, 6.445, 8.241], [8.572, 5.806, 12.551], [1.413, 3.265, 11.914], [4.918, 6.734, 9.883], [9.405, 0.626, 8.127], [8.46, 10.035, 16.399], [9.196, 4.931, 10.296], [9.169, 3.607, 6.372], [5.308, 5.463, 5.413], [5.214, 3.637, 13.429], [6.887, 1.48, 12.597], [5.388, 2.134, 12.856], [3.993, 8.104, 12.022], [7.286, 8.563, 8.004], [1.901, 3.538, 7.654], [1.11, 0.217, 11.861], [7.861, 7.42, 10.398], [2.054, 4.344, 9.038], [9.777, 10.434, 9.578], [3.071, 9.363, 9.775], [4.008, 9.13, 7.494], [3.649, 4.673, 9.158], [6.119, 5.39, 7.846], [0.86, 5.498, 8.914], [4.646, 2.119, 11.402], [5.24, 10.152, 11.148], [3.455, 10.267, 8.489], [8.557, 3.099, 11.812], [3.748, 9.489, 11.223], [6.698, 5.622, 6.294], [3.082, 10.198, 5.332], [0.752, 0.036, 10.253], [2.336, 0.606, 7.665], [7.742, 7.134, 12.007], [7.866, 4.524, 5.947], [0.851, 1.782, 12.102], [9.377, 0.523, 6.5], [7.292, 7.122, 5.938], [1.704, 3.716, 6.051], [3.676, 7.601, 5.198], [1.979, 0.696, 6.07], [2.73, 10.357, 12.138], [6.197, 6.688, 12.205], [3.804, 6.419, 7.378], [4.608, 0.813, 9.012], [3.795, 4.514, 13.37], [8.865, 0.57, 10.808], [8.884, 2.026, 6.048], [8.414, 7.812, 8.915], [9.402, 3.874, 7.957], [4.685, 5.792, 8.569], [0.396, 0.261, 5.922], [1.704, 3.448, 10.323], [2.696, 3.456, 12.834], [2.661, 4.949, 5.488], [9.754, 5.168, 8.862], [0.123, 4.007, 5.69], [0.276, 4.34, 12.367], [7.868, 1.747, 11.302], [3.888, 5.542, 12.104], [5.21, 5.624, 16.821], [7.172, 8.71, 6.371], [9.274, 4.551, 11.835], [6.815, 1.751, 10.045], [8.358, 9.813, 6.002], [4.127, 9.036, 5.877], [3.829, 6.07, 5.795], [2.122, 2.226, 5.494], [4.771, 6.726, 11.512], [5.369, 1.108, 10.365], [5.762, 9.239, 5.705], [9.595, 8.864, 9.236], [5.891, 10.293, 15.948], [10.018, 9.323, 17.334], [7.003, 1.335, 20.314], [3.809, 9.373, 23.267], [0.307, 5.492, 24.747], [2.056, 1.536, 24.371], [1.943, 5.635, 20.646], [7.304, 4.129, 23.277], [5.66, 5.649, 20.612], [2.057, 6.788, 24.375], [9.047, 5.539, 22.796], [7.309, 7.937, 24.802], [9.045, 0.288, 22.784], [0.307, 7.934, 24.798], [3.502, 2.753, 16.583], [0.306, 4.126, 23.273], [7.657, 9.486, 21.179], [10.027, 8.011, 15.831], [5.215, 9.839, 18.98], [5.56, 8.258, 22.986], [9.447, 4.284, 15.62], [2.056, 5.538, 22.792], [2.481, 7.193, 19.492], [9.063, 5.151, 20.677], [7.304, 2.684, 24.8], [7.306, 9.375, 23.268], [9.053, 3.012, 22.984], [0.33, 3.233, 19.071], [9.056, 8.258, 22.983], [0.305, 9.374, 23.269], [7.301, 0.242, 24.742], [0.42, 4.217, 21.114], [9.121, 8.188, 20.336], [7.24, 4.308, 21.173], [9.052, 1.538, 24.37], [5.555, 3.012, 22.986], [2.074, 0.251, 20.63], [5.558, 5.541, 22.794], [3.769, 9.465, 21.166], [9.251, 1.467, 14.623], [5.147, 1.73, 16.016], [6.853, 2.834, 15.478], [3.808, 0.239, 24.74], [2.058, 3.009, 22.981], [0.307, 2.682, 24.793], [8.993, 0.767, 20.676], [5.554, 0.289, 22.782], [3.807, 7.933, 24.798], [6.08, 1.582, 17.776], [2.057, 8.259, 22.983], [3.932, 8.009, 17.242], [5.558, 6.788, 24.38], [0.568, 1.394, 19.944], [6.888, 10.185, 17.702], [5.554, 1.535, 24.37], [5.014, 7.372, 19.815], [3.793, 4.928, 21.157], [0.298, 0.241, 24.74], [5.243, 0.422, 20.691], [9.059, 2.782, 20.122], [9.81, 6.15, 16.867], [7.76, 6.709, 20.408], [8.827, 10.054, 18.983], [5.569, 7.73, 14.86], [7.303, 5.492, 24.758], [9.055, 6.789, 24.379], [3.803, 2.681, 24.8], [3.807, 4.125, 23.274], [2.054, 0.286, 22.788], [3.642, 1.502, 20.507], [3.806, 5.491, 24.749], [2.417, 9.75, 18.934], [9.25, 9.524, 14.227], [3.438, 5.138, 14.771], [1.958, 1.502, 16.219], [9.693, 7.63, 18.403], [7.801, 6.255, 15.975], [4.787, 1.138, 13.98], [5.638, 4.532, 19.07], [8.642, 2.705, 15.716], [3.039, 4.952, 16.894], [10.462, 6.717, 20.81], [6.705, 8.127, 17.633], [6.224, 6.963, 16.336], [1.141, 5.836, 16.716], [1.954, 4.426, 19.058], [3.759, 8.401, 18.947], [9.441, 4.834, 18.622], [8.763, 2.246, 17.439], [1.53, 1.92, 14.647], [7.159, 3.099, 18.992], [0.878, 0.052, 16.588], [8.088, 8.38, 12.929], [3.435, 0.316, 16.052], [0.097, 9.62, 21.109], [0.978, 2.677, 17.254], [4.377, 9.52, 14.572], [0.324, 9.803, 12.883]]}, "structure_after_r2SCAN": {"cell_angstrom": [10.5, 10.5, 30.0], "elements": "O O Si O O O O Si O O O Si O O O Si O Si Si O O O O O O O Si O Si Si O O O Si O O Si O Si O Si O O O O Si O O Si O Si O O O O Si O O Si O O Si Si O O Si Si O Si Si O O O Hf O Hf O Hf Hf Hf Hf Hf O O O O O Hf O O O O O O O Hf O Hf O Hf O Hf O O Hf O Hf O Hf O O O Hf O O O O Hf O O O O O Hf O Hf Hf O O O Hf O Hf O O O O Hf O Hf O O O O Tb O W O O O O W Tb O O W O O W O O O Tb O O O O O Tb O", "tags": "01110110011110011111010011011001010100000110011000001100011110110000110111122212122222121112121122212221112212111122212212121121121111112222212111111111111111111111111111", "positions_angstrom": [[8.967, 6.445, 8.241], [8.565, 5.791, 12.534], [1.373, 3.212, 11.899], [4.884, 6.702, 9.91], [9.405, 0.626, 8.127], [8.306, 9.566, 16.483], [9.195, 4.895, 10.29], [9.169, 3.607, 6.372], [5.308, 5.463, 5.413], [5.146, 3.542, 13.496], [6.857, 1.449, 12.625], [5.344, 2.045, 12.914], [3.966, 8.063, 12.01], [7.286, 8.563, 8.004], [1.901, 3.538, 7.654], [1.068, 0.165, 11.856], [7.854, 7.421, 10.401], [2.047, 4.338, 9.041], [9.76, 10.431, 9.576], [3.044, 9.338, 9.749], [4.008, 9.13, 7.494], [3.642, 4.67, 9.151], [6.119, 5.39, 7.846], [0.86, 5.498, 8.914], [4.607, 2.052, 11.45], [5.207, 10.104, 11.138], [3.455, 10.267, 8.489], [8.517, 3.081, 11.83], [3.712, 9.449, 11.194], [6.698, 5.622, 6.294], [3.082, 10.198, 5.332], [0.738, 0.007, 10.24], [2.336, 0.606, 7.665], [7.724, 7.114, 12.005], [7.866, 4.524, 5.947], [0.798, 1.734, 12.069], [9.377, 0.523, 6.5], [7.292, 7.122, 5.938], [1.704, 3.716, 6.051], [3.676, 7.601, 5.198], [1.979, 0.696, 6.07], [2.692, 10.289, 12.127], [6.182, 6.647, 12.198], [3.804, 6.419, 7.378], [4.608, 0.813, 9.012], [3.723, 4.408, 13.429], [8.841, 0.559, 10.798], [8.884, 2.026, 6.048], [8.414, 7.812, 8.915], [9.402, 3.874, 7.957], [4.685, 5.792, 8.569], [0.396, 0.261, 5.922], [1.689, 3.431, 10.317], [2.653, 3.363, 12.824], [2.661, 4.949, 5.488], [9.754, 5.168, 8.862], [0.123, 4.007, 5.69], [0.253, 4.3, 12.362], [7.84, 1.717, 11.336], [3.866, 5.506, 12.21], [5.314, 5.019, 16.638], [7.172, 8.71, 6.371], [9.252, 4.521, 11.832], [6.782, 1.741, 10.083], [8.358, 9.813, 6.002], [4.127, 9.036, 5.877], [3.829, 6.07, 5.795], [2.122, 2.226, 5.494], [4.743, 6.656, 11.54], [5.342, 1.083, 10.39], [5.762, 9.239, 5.705], [9.592, 8.859, 9.23], [5.723, 9.863, 15.875], [9.909, 8.934, 17.446], [6.63, 0.846, 20.392], [3.428, 8.819, 23.273], [-0.073, 4.938, 24.752], [1.675, 0.982, 24.376], [1.567, 5.058, 20.675], [6.924, 3.575, 23.283], [5.275, 5.086, 20.627], [1.677, 6.234, 24.381], [8.666, 4.985, 22.801], [6.928, 7.383, 24.807], [8.664, -0.266, 22.789], [-0.074, 7.38, 24.803], [3.293, 2.333, 16.57], [-0.074, 3.572, 23.278], [7.26, 8.95, 21.178], [10.012, 7.642, 15.95], [4.844, 9.284, 18.931], [5.179, 7.704, 22.992], [9.227, 3.905, 15.675], [1.675, 4.984, 22.797], [2.119, 6.733, 19.741], [8.704, 4.618, 20.667], [6.924, 2.13, 24.805], [6.926, 8.821, 23.273], [8.673, 2.458, 22.989], [-0.036, 2.716, 19.02], [8.675, 7.704, 22.989], [-0.075, 8.82, 23.274], [6.92, -0.312, 24.747], [0.044, 3.662, 21.126], [8.76, 7.655, 20.347], [6.847, 3.773, 21.153], [8.672, 0.984, 24.375], [5.174, 2.458, 22.991], [1.7, -0.296, 20.608], [5.177, 4.987, 22.799], [3.389, 8.914, 21.149], [9.053, 1.096, 14.698], [4.936, 1.293, 16.054], [6.64, 2.445, 15.608], [3.428, -0.315, 24.746], [1.678, 2.455, 22.986], [-0.074, 2.128, 24.798], [8.62, 0.262, 20.699], [5.173, -0.265, 22.787], [3.426, 7.379, 24.803], [5.86, 1.011, 17.804], [1.676, 7.705, 22.989], [3.514, 7.124, 17.448], [5.178, 6.234, 24.385], [0.208, 0.861, 19.913], [6.643, 9.616, 17.65], [5.174, 0.981, 24.376], [4.687, 6.868, 19.941], [3.423, 4.346, 21.176], [-0.082, -0.313, 24.746], [4.904, -0.156, 20.671], [8.701, 2.282, 20.129], [9.659, 5.763, 16.882], [7.407, 6.169, 20.365], [8.484, 9.569, 19.016], [5.224, 7.316, 14.831], [6.923, 4.938, 24.763], [8.675, 6.235, 24.385], [3.423, 2.127, 24.805], [3.426, 3.571, 23.28], [1.673, -0.268, 22.793], [3.299, 0.916, 20.471], [3.426, 4.937, 24.755], [1.996, 9.186, 18.891], [9.35, 9.265, 14.35], [3.28, 4.94, 14.844], [1.746, 1.094, 16.118], [9.455, 7.207, 18.432], [7.768, 6.055, 15.718], [4.756, 0.968, 13.97], [5.189, 4.04, 19.026], [8.436, 2.327, 15.795], [2.987, 4.635, 16.986], [10.079, 6.176, 20.84], [6.382, 7.585, 17.564], [6.113, 6.489, 16.151], [0.96, 5.331, 16.798], [1.597, 3.905, 19.065], [3.411, 7.831, 19.049], [9.15, 4.383, 18.621], [8.61, 1.862, 17.514], [1.352, 1.682, 14.589], [6.79, 2.597, 19.013], [0.622, -0.387, 16.302], [8.034, 8.341, 12.965], [3.242, -0.09, 15.868], [-0.267, 9.093, 21.124], [0.748, 2.1, 17.27], [4.302, 9.242, 14.33], [0.291, 9.719, 12.852]]}, "notes_on_the_results": {"known_limit": "Where our DFT code holds a lanthanide's 4f shell in the core, it uses pslibrary's PAW files with an added f projector. That projector was set by agreement with VASP, so a repeat in VASP isn't wholly independent. "}, "run_times": ["melt and quench of 2 cells with the learned potential PET-MAD, 64 runs (170 atoms): 2,822 to 5,839 s each on 4 vCPUs (AMD EPYC, Intel Xeon).", "r²SCAN relaxation in our DFT code, 128 runs (170 atoms): 163 to 1,241 s each on 16 vCPUs (AMD EPYC, Intel Xeon).", "HSE06 single point in our DFT code, 3 runs (170 atoms): 606 to 1,069 s each on 16 vCPUs (AMD EPYC, Intel Xeon)."]}